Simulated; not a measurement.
{"formula": "MoS2", "space_group": "P-6m2", "property": "effective masses", "method": {"name": "r²SCAN+rVV10 without spin–orbit coupling or phonons, as the bare bands' conductivity masses, averaged over each edge's carriers at 300 K", "program": "The DFT code and BoltzTraP2 26.3.1", "known_error": "In our tests against HSE06 with spin–orbit coupling, r²SCAN's mean masses were 8% off for the electrons of 12 semiconductors and 13% off for the holes of nine, which were mostly too light."}, "notes": ["A carrier's mass is the harmonic mean over directions.", "The distance to the next band is the least at one k-point, among the states within 0.1 eV of the edge.", "Coordinates of k are in the reciprocal axes of the conventional cell.", "The remaining notes are on the crystal's structure and ground state.", "The gap in r²SCAN+rVV10 is typically 20 to 30% too narrow, by our tests."], "caution": "Some of these results are doubtful; see the notes after them.", "structure": {"cell": {"a": 3.172, "c": 19.241}, "sites": [["Mo", "1a", 0, 0, 0], ["Mo", "2h", "1/3", "2/3", 0.3232], ["S", "2g", 0, 0, 0.2423], ["S", "2g", 0, 0, 0.404], ["S", "2h", "1/3", "2/3", 0.0809]], "relaxed_in": "r²SCAN+rVV10", "starting_structure": "a calculated one from the Alexandria database"}, "values": {"electron_mass_mₑ": 0.73, "electron_masses_by_direction_mₑ": {"in the ab plane": 0.62, "along c": 1.2}, "electron_density_of_states_mass_mₑ": 3.2, "effective_density_of_conduction_states_at_300_K_per_cm3": 1.4e+20, "conduction_bottom_at": "near k = (0.18, 0.18, 0)", "distance_to_the_next_conduction_band_eV": 0.0, "hole_mass_mₑ": 0.92, "hole_masses_by_direction_mₑ": {"in the ab plane": 0.79, "along c": 1.4}, "hole_density_of_states_mass_mₑ": 0.86, "effective_density_of_valence_states_at_300_K_per_cm3": 2e+19, "valence_top_at": "A", "distance_to_the_next_valence_band_eV": 0.14}, "measured": ["Measured on MoS2 (P63/mmc): electron mass 0.85 m_e (approximate, electron-doped surface layer, density of order 1e13 cm-2, ARPES).", "Measured on MoS2 (2H, P63/mmc): hole mass 0.8 m_e (in the basal plane, 20 K, ARPES)."], "ground_state": {"method": "r²SCAN+rVV10", "program": "dft", "energy_above_hull_meV_per_atom": 8, "magnetic_order": "none"}, "notes_on_the_results": {"notes": ["HSE06 puts the conduction bottom at K, so the electrons' masses may differ from these.", "The remaining notes are on the crystal's structure and ground state.", "The crystal lies 8 meV per atom above another structure of this formula, a measured one (COD 1531960) in space group P6_3/mmc."]}, "run_times": {"this_property": ["r²SCAN+rVV10 single point with band energies, 2 runs (9 atoms, 98 k-points): 12 s (bands at 42 k-points) and 18 s (bands at 95 k-points) on 4 vCPUs (AMD EPYC).", "r²SCAN+rVV10 single point with band energies, 3 runs (9 atoms, 98 k-points): from 8 s (bands at 157 k-points) to 12 s (bands at 320 k-points) on 16 vCPUs (AMD EPYC), summing to 32 s.", "BoltzTraP2, band interpolation and Boltzmann transport (9 atoms, 5 bands, 254 irreducible k-points): 7 s on 4 vCPUs (Intel Xeon).", "Together these used 11 vCPU-minutes."]}}